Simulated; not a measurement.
{"formula": "PbHg4F10", "space_group": "I4/m", "property": "relaxed structure and formation energy", "method": {"name": "r²SCAN", "program": "dft", "known_error": "On oxides and halides in our tests, it missed measured formation enthalpies by 0.07 eV per atom and volumes by 1% on average. Its competing phases and elements may have used any of our builds. Put on one zero, their energies agreed within 0.13 meV per atom in nine of ten, but about one magnetic run in fifty ended in another state."}, "notes": ["A learned potential took the relaxation's first steps, and DFT finished it. No distortion of lower symmetry was looked for, except any that an order of spins or orbitals brings, so the crystal may be unstable against one.", "The values with spin–orbit coupling rest on a further run, with no atom moved. All the others leave it out. In our tests on four compounds of Pb, formation energies lay 0.12 eV per atom below measured enthalpies on average without the coupling, and 0.03 below with it.", "The hull is built from a list of measured and predicted phases of these elements, in the same method. Most of those were relaxed by a learned potential and then loosely by DFT, which in a few left the potential's cell as it was.", "Without spin–orbit coupling, which lowers free atoms of Tl, Pb, Bi and Po, the cohesive energy is too high.", "A label such as F1 counts that element's sites, in the structure's order.", "The formation energy is relative to fcc Pb, solid Hg and F₂ molecules.", "Our list of phases has no other structure of this formula, so none was compared.", "Without spin–orbit coupling, the gap in r²SCAN of a halide of Tl or Pb is typically about 10% too narrow."], "structure": {"cell": {"a": 8.876, "c": 5.615}, "sites": [["Pb", "2a", 0, 0, 0], ["Hg", "8h", 0.1974, 0.401, 0], ["F", "4d", 0, 0.5, 0.25], ["F", "16i", 0.1017, 0.2058, 0.2561]], "relaxed_in": "r²SCAN", "before_relaxation": {"source": "a guess, made by putting other elements into another crystal's structure, and relaxing or resizing it with learned potentials", "space_group": "I4/m", "cell": {"a": 8.887, "c": 5.617}, "sites": [["Pb", "2a", 0, 0, 0], ["Hg", "8h", 0.1973, 0.4009, 0], ["F", "4d", 0, 0.5, 0.25], ["F", "16i", 0.1018, 0.206, 0.2568]]}}, "values": {"formation_energy_eV_per_atom": -1.808, "energy_above_hull_meV_per_atom": 0, "cohesive_energy_eV_per_atom": 2.71, "band_gap_eV": 2.01, "gap_is_direct": false, "least_direct_gap_eV": 2.69, "density_g_per_cm3": 9.0, "volume_Å3_per_atom": 14.75, "magnetic_order": "none", "formation_energy_with_spin_orbit_eV_per_atom": -1.764, "band_gap_with_spin_orbit_eV": 2.0, "least_direct_gap_with_spin_orbit_eV": 2.65, "dimensions_of_bonding": 3, "is_polar": false, "nearest_neighbours_Å": {"Hg–F": 2.41, "Pb–F": 2.49}, "neighbours": {"Pb": "8 F at 2.49 Å [PbF₈ cube]", "Hg": "8 F (6 at 2.41 and 2 at 2.44 Å) [HgF₈ cube]", "F1": "4 Hg at 2.41 Å", "F2": "3 Hg (2 at 2.41 and 1 at 2.44 Å) and 1 Pb at 2.49 Å"}, "shortest_distances_of_other_pairs_Å": {"Hg–Hg": 3.92, "Pb–Hg": 3.97}, "lowest_mixture_of_other_formulas": [{"formula": "PbHg3F8", "space_group": "Pm-3m", "share_of_atoms": 0.8, "formation_energy_eV_per_atom": -1.854, "structure_is_by_analogy": true}, {"formula": "HgF2", "space_group": "Fm-3m", "share_of_atoms": 0.2, "formation_energy_eV_per_atom": -1.614, "structure_is_from": "the Materials Project"}], "energy_above_that_mixture_meV_per_atom": -2}, "notes_on_the_results": {"notes": ["Through its 8 F, Pb shares edges with 12 Hg. Through its 8 F, Hg shares edges with 3 Pb and 9 Hg.", "The relaxed crystal is itself among the listed phases, one built by analogy with a form of Hg₄CdF₁₀.", "No moments survive from a start with parallel spins.", "The band gap is indirect, from the zone-boundary point k = (0.5, 0.5, 0.5) to Γ. The least direct gap lies at the zone-boundary point k = (0.5, 0.5, 0). Here k is in the reciprocal axes of the conventional cell."]}, "run_times": {"relaxation_and_ground_state": ["The learned potential PET-MAD, first guess at the structure, which DFT may not use (15 atoms): 7 s on 4 vCPUs (AMD EPYC).", "r²SCAN single point, 2 runs (15 atoms): 5 s (32 k-points) and 9 s (45 k-points, spin-polarised) on 4 vCPUs (Intel Xeon).", "r²SCAN relaxation (15 atoms, 45 k-points, 5 steps): 13 s on 4 vCPUs (Intel Xeon).", "r²SCAN relaxation (15 atoms, 180 k-points, 2 steps): 4 s on 16 vCPUs (AMD EPYC).", "r²SCAN single point with band energies, 2 runs (15 atoms, 45 k-points): 10 s (bands at 30 k-points) and 14 s (bands at 42 k-points) on 4 vCPUs (Intel Xeon).", "r²SCAN+SOC single point with band energies (15 atoms, 32 k-points, bands at 10 k-points): 8 s on 16 vCPUs (Intel Xeon).", "Together these used 7.1 vCPU-minutes."]}}